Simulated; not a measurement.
{"formula": "BiCu2F8", "space_group": "I422", "property": "relaxed structure and formation energy", "method": {"name": "r²SCAN", "program": "dft", "known_error": "On oxides and halides in our tests, it missed measured formation enthalpies by 0.07 eV per atom and volumes by 1% on average. Its competing phases and elements may have used any of our builds. Put on one zero, their energies agreed within 0.13 meV per atom in nine of ten, but about one magnetic run in fifty ended in another state."}, "notes": ["A learned potential took the relaxation's first steps, and DFT finished it. No distortion of lower symmetry was looked for, except any that an order of spins or orbitals brings, so the crystal may be unstable against one.", "The values with spin–orbit coupling rest on a further run, with no atom moved and the spins started along c. All the others leave it out. In our tests on four compounds of Pb, formation energies lay 0.12 eV per atom below measured enthalpies on average without the coupling, and 0.03 below with it.", "The hull is built from a list of measured and predicted phases of these elements, in the same method. Most of those were relaxed by a learned potential and then loosely by DFT, which in a few left the potential's cell as it was.", "In our tests the cohesive energies of 22 transition metals missed by 0.4 eV per atom on average, and a compound carries its elements' errors in proportion.", "Without spin–orbit coupling, which lowers free atoms of Tl, Pb, Bi and Po, the cohesive energy is too high.", "The states at the Fermi level are averaged over about 0.1 eV.", "The formation energy is relative to rhombohedral Bi, fcc Cu and F₂ molecules.", "Our list of phases has no other structure of this formula, so none was compared.", "Without a U, r²SCAN can turn an insulating oxide or halide with moments into a metal.", "r²SCAN can give a metal moments that are too large, or that the real one lacks, and can choose the wrong order."], "values": {"formation_energy_eV_per_atom": -1.978, "energy_above_hull_meV_per_atom": 77, "cohesive_energy_eV_per_atom": 3.53, "band_gap_eV": 0.0, "states_at_fermi_level_per_eV_per_atom": 0.32, "unenhanced_sommerfeld_coefficient_mJ_per_K2_per_mol_of_atoms": 0.75, "density_g_per_cm3": 5.33, "volume_Å3_per_atom": 13.82, "magnetic_order": "ferromagnetic", "kind_of_order_is_decided_in_this_method": true, "net_moment_μB_per_formula_unit": 1.0, "formation_energy_with_spin_orbit_eV_per_atom": -1.922, "band_gap_with_spin_orbit_eV": 0.0, "states_at_fermi_level_with_spin_orbit_per_eV_per_atom": 0.31, "dimensions_of_bonding": 3, "is_polar": false, "nearest_neighbours_Å": {"Cu–F": 1.82, "Bi–F": 2.33}, "neighbours": {"Bi": "8 F at 2.33 Å [BiF₈ square antiprism]", "Cu": "4 F at 1.82 Å [CuF₄ square]", "F": "1 Cu at 1.82 Å and 1 Bi at 2.33 Å (Cu–F–Bi 129°)"}, "shortest_distances_of_other_pairs_Å": {"Bi–Cu": 3.75, "Cu–Cu": 3.83}, "lowest_mixture_of_other_formulas": [{"formula": "BiF3", "space_group": "Pnma", "share_of_atoms": 0.364, "formation_energy_eV_per_atom": -2.612, "structure_is_from": "the Materials Project"}, {"formula": "CuF3", "space_group": "R-3c", "share_of_atoms": 0.364, "formation_energy_eV_per_atom": -1.662, "structure_is_from": "our own calculations"}, {"formula": "CuF2", "space_group": "P2_1/c", "share_of_atoms": 0.273, "formation_energy_eV_per_atom": -1.833, "structure_is_from": "the Materials Project"}], "energy_above_that_mixture_meV_per_atom": 77}, "structure": {"cell": {"a": 5.418, "c": 10.357}, "sites": [["Bi", "2a", 0, 0, 0], ["Cu", "4d", 0, 0.5, 0.25], ["F", "16k", 0.158, 0.3163, 0.8724]], "relaxed_in": "r²SCAN", "before_relaxation": {"source": "a calculated one from the Alexandria database", "space_group": "I422", "cell": {"a": 5.522, "c": 10.424}, "sites": [["Bi", "2a", 0, 0, 0], ["Cu", "4d", 0, 0.5, 0.25], ["F", "16k", 0.156, 0.3158, 0.8733]]}}, "notes_on_the_results": {"notes": ["Through its 8 F, Bi shares corners with 8 Cu. Through its 4 F, Cu shares corners with 4 Bi.", "Its Fermi level lies about 0.4 eV below a gap of about 0.7 eV, with 1 hole between them for every 11 atoms."]}, "run_times": {"relaxation_and_ground_state": ["The learned potential PET-MAD, first guess at the structure, which DFT may not use (11 atoms): 18 s on 4 vCPUs (Intel Xeon).", "r²SCAN single point, 8 runs: from 12 s (11 atoms, 200 k-points, light settings) to 58 s (11 atoms, 200 k-points, spin-polarised, light settings) on 4 vCPUs, summing to 3.0 min.", "r²SCAN single point, 9 runs (spin-polarised): from 10 s (22 atoms, 108 k-points, light settings) to 2.4 min (44 atoms, 216 k-points) on 16 vCPUs (AMD EPYC), summing to 5.2 min.", "r²SCAN relaxation (11 atoms, 245 k-points, spin-polarised, 5 steps): 17 s on 16 vCPUs (AMD EPYC).", "r²SCAN single point with band energies, 2 runs (11 atoms, 864 k-points, spin-polarised): 19 s (bands at 6 k-points) and 33 s (bands at 153 k-points) on 16 vCPUs (AMD EPYC).", "r²SCAN single point with density of states (11 atoms, 147 k-points, 1,176-point k-mesh for the density of states, spin-polarised): 13 s on 16 vCPUs (AMD EPYC).", "r²SCAN+SOC single point with density of states (11 atoms, 147 k-points, 1,176-point k-mesh for the density of states): 76 s on 16 vCPUs (AMD EPYC).", "Together these used 2.3 vCPU-hours."]}}